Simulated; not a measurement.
{"formula": "Ag2SnTe3", "space_group": "Cmc2_1", "property": "electric field gradients and quadrupole couplings", "method": {"name": "r²SCAN+rVV10", "program": "dft", "known_error": "In our tests on 74 crystals, 83 quadrupole couplings of various elements lay typically 10% from the measured ones, and within 25% four times in five, though small ones can be far off."}, "notes": ["The gradients are for atoms at rest. Vzz is the tensor's principal value of largest size. A site's number counts its element's sites in the structure's order.", "Spin–orbit coupling is left out, which can move the gradients at and beside Sn and Te. In our tests it moved some heavy elements' by next to nothing, and Bi's in Bi₂Se₃ by over half.", "The remaining notes are on the crystal's structure and ground state.", "The ground state's two gaps alone don't show whether spin–orbit coupling has inverted the bands.", "r²SCAN+rVV10 puts Cu's and Ag's filled d levels too high, so such a compound's gap is typically 0.6 to 1.1 eV too narrow, and can close.", "With spin–orbit coupling a gap in r²SCAN+rVV10 is usually too narrow, unless the bands are inverted, so it needn't be nearer the real one than the gap without."], "caution": "The crystal's structure or ground state is in some doubt; see the notes after the results.", "structure": {"cell": {"a": 13.549, "b": 7.816, "c": 7.472}, "sites": [["Ag", "8b", 0.1654, 0.1611, 0], ["Sn", "4a", 0, 0.3297, 0.4764], ["Te", "4a", 0, 0.3265, 0.8597], ["Te", "8b", 0.1693, 0.17, 0.369]], "relaxed_in": "r²SCAN+rVV10", "starting_structure": "a calculated one from the Open Quantum Materials Database"}, "values": {"sites": {"Ag": {"Vzz_1e21_V_per_m2": 3.55, "asymmetry": 0.39, "Vzz_axis": "towards a neighbouring Te"}, "Sn": {"Vzz_1e21_V_per_m2": -10.1, "asymmetry": 0.75}, "Te1": {"Vzz_1e21_V_per_m2": -41.8, "asymmetry": 0.55}, "Te2": {"Vzz_1e21_V_per_m2": 47.6, "asymmetry": 0.04}}}, "ground_state": {"method": "r²SCAN+rVV10", "program": "dft", "energy_above_hull_meV_per_atom": 48, "magnetic_order": "none"}, "notes_on_the_results": {"notes": ["By Löwdin's projections, Ag's d orbitals hold 9.89 electrons, and dxy + dx²−y² − (dxz + dyz)/2 − dz² is +0.01, with z along the axis of Vzz. These counts move charge from anions to cations, so they compare only between sites with like neighbours, and to about 0.03 electron. A positive imbalance makes Vzz more positive, but uneven p orbitals, which aren't counted, often outweigh it.", "The remaining notes are on the crystal's structure and ground state.", "Another structure of this formula, one built by analogy in space group Cc, lies 9 meV per atom below the crystal."]}, "run_times": {"this_property": ["r²SCAN+rVV10 single point with electric field gradients (12 atoms, 90 k-points): 47 s on 4 vCPUs (AMD EPYC).", "r²SCAN+rVV10 single point (12 atoms, 90 k-points): 63 s on 4 vCPUs (AMD EPYC).", "Together these used 7.3 vCPU-minutes."]}}